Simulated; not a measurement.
{"formula": "Pb2ZrTiO6", "space_group": "R3m", "property": "core-level shift in X-ray photoemission", "of": {"line": "Pb 4f", "reference": "lead, in space group 225"}, "method": {"name": "r²SCAN without spin–orbit coupling, with a core electron taken out of one atom in a supercell of 80 atoms, and the valence electrons relaxed (ΔSCF). Our own script subtracts the reference crystal's result", "program": "VASP 6.6.1, with our DFT code and pydefect 0.10.1 for a charged supercell's images", "known_error": "In our tests on 16 lines of oxides with a gap, 11 shifts were 0.4 to 1.5 eV above the measured ones, by 1.1 on average, and the others, which were Ti's and those of the narrow-gap Bi₂O₂Se, were up to 0.8 below them."}, "notes": ["The hole leaves the supercell charged. The screening part includes a correction of +0.33 eV for its periodic images, with the electrons' permittivity of 5.8 to 6.3 that our DFT code gives in r²SCAN.", "Counted from the valence band's top, as the known error's measurements of such crystals are too, a shift tells as much of that top as of the atom's charge. Counted from the Fermi level, as most spectra are, the line would lie higher by up to that top's real distance from the conduction band. The top is r²SCAN's, whose error differs between kinds of state, so a small shift between two crystals with unlike tops may be the functional's.", "The sites of Pb are numbered as the structure lists them, and a value without a site is the mean over its atoms.", "A positive shift is a higher binding energy than the reference's. The initial-state part is from the level's depth in the ground state, and the screening part is positive where the hole is screened less well than in the reference. Satellites, vibrations and surfaces are left out.", "The level's depth is from the crystal's own cell, and the screening part from two runs of the supercell with the same settings, with the hole and without. There the hole's atom is a species of its own, and the others may have softer PAW files.", "The reference was calculated at its measured structure.", "The remaining notes are on the crystal's structure and ground state.", "In a wide-gap oxide of Ti, V, Nb, Ta, Mo or W, the gap in r²SCAN is typically 0 to 15% below the measured edge of absorption, by our tests."], "caution": "The crystal's structure or ground state is in some doubt; see the notes after the results.", "values": {"binding_energy_from_the_valence_band_top_eV": 136.53, "binding_energy_shift_eV": -0.37, "initial_state_part_eV": -1.88, "screening_part_eV": 1.51, "binding_energy_from_the_valence_band_top_by_site_eV": {"Pb1": 136.48, "Pb2": 136.58}, "binding_energy_shift_by_site_eV": {"Pb1": -0.42, "Pb2": -0.32}, "initial_state_part_by_site_eV": {"Pb1": -1.94, "Pb2": -1.83}, "screening_part_by_site_eV": {"Pb1": 1.52, "Pb2": 1.51}, "counted_from": "the valence band's top", "reference_counted_from": "the Fermi level"}, "structure": {"cell": {"a": 5.735, "c": 14.245}, "sites": [["Pb", "3a", 0, 0, 0], ["Pb", "3a", 0, 0, 0.4975], ["Zr", "3a", 0, 0, 0.7296], ["Ti", "3a", 0, 0, 0.2297], ["O", "9b", 0.1667, 0.8333, 0.2936], ["O", "9b", 0.1768, 0.8232, 0.7987]], "relaxed_in": "r²SCAN", "starting_structure": "a calculated one from the Materials Project"}, "ground_state": {"method": "r²SCAN", "program": "our DFT code", "energy_above_hull_meV_per_atom": 31, "magnetic_order": "none"}, "notes_on_the_results": {"notes": ["The remaining notes are on the crystal's structure and ground state.", "Another structure of this formula, one from the Materials Project in space group P4mm, lies 10 meV per atom below the crystal."]}, "run_times": {"this_property": ["Our DFT code, r²SCAN DFPT permittivity and Born charges with their ground state (10 atoms, 4×4×4 k-mesh, further k-points of its own for the field's response): 21 s on 4 vCPUs (AMD EPYC).", "pydefect, image-charge correction: 2 s on 4 vCPUs (AMD EPYC).", "Its runs, timed or not, include those on its reference."]}}